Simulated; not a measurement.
{"material": "rutile TiO₂ with 1 Be for Ti and 1 O vacancy in 12 formula units, in the lowest arrangement found, stress-free", "wanted": "its energy against competing phases", "series": ["rutile TiO₂ with 1 M for Ti and 1 O vacancy in 12 formula units, in the lowest arrangement found, stress-free: M changes", "rutile TiO₂ with n times 1 Be for Ti and 1 O vacancy, in the lowest arrangement found, stress-free: the share changes"], "method": "Plane-wave PAW DFT in VASP 6.6.1 (a patched build, r10 and r13), at 0 K and without spin, in a neutral periodic cell, Ti₁₁BeO₂₃. It has a cutoff of 600 eV, mostly the GW potentials, a correction for Pulay stress, and 8 k-points, moved a quarter of a step off Γ. The learned potential PET-MAD relaxed all 8 distinct arrangements of the added and missing atoms. It then searched for distortions from 178 shaken starts, and PBEsol relaxed its lowest 2 minima and went on from the lowest. The arrangements had two searches, of which the second and longer favoured symmetric ones, and replaced the first only if PBEsol put it 3 meV per formula unit lower. Each functional relaxed the atoms and the lattice itself, and went on downhill wherever a vibration at Γ was unstable, alone or with a strain, whose stiffness was taken from the learned potential. So only distortions with this cell's period were tried. Each other phase has its own search and relaxations, in a cell and on a k-mesh of its own. The α-PbO₂-type cell had no test of its vibrations in DFT. Since the functionals then had different forms of the α-PbO₂-type cell, r²SCAN+rVV10, PBEsol and the LDA each relaxed another functional's form too. That gave no minimum of this phase over 0.5 meV per formula unit below the one that each functional already had, which may be such a form itself. HSE06's energies are for the r²SCAN+rVV10 structures, as PBEsol's on a fine k-mesh plus the hybrid's change from it on a coarse one.", "definitions": "A formula unit is that of the undoped host, TiO₂, with its share of any added or missing atoms. Energies have no zero-point or thermal part, and no surfaces. A cell's framework is the bonds of the cations on Ti's sites, up to 1.3 times each one's mean length. The cell counts as its phase while it keeps most of the ideal framework's bonds, gains few others, and keeps roughly its shape, so it may be tilted, distorted, or rebuilt around a dopant. Coordinations are Hoppe's effective ones.", "known_errors": ["Against measurements, where the first method is judged by marks that were set beforehand.", "The enthalpy from undoped rutile to anatase, brookite and α-PbO₂-type TiO₂, in r²SCAN+rVV10, PBEsol, the LDA and HSE06: 3 changes are off by 169%, 287%, 240% and 305% of their mean size (mark 50%); the sign is right in 0, 0, 0 and 0 of 3 (mark 100%). That misses.", "Every method here puts undoped anatase, brookite and α-PbO₂-type TiO₂ below rutile, though all three are measured to lie above it.", "In four cases, finer k-meshes moved these energies by up to 1.5 meV per formula unit (6% of that difference), and HSE06's by up to 4 meV (1% of that one).", "A doped cell is one arrangement, and not an average over them. So the arrangement, and the cell's shape, can decide the sign of a change, and of a trend with the share.", "The learned potential slightly favours polar forms. Of the first 135 cells that were searched again from another seed, two ended lower, by 1 and 4 meV per formula unit. "], "doubts": ["Some of these results are doubtful; see the notes after them."], "the anatase phase's energy over the rutile one's, in meV per formula unit": {"r²SCAN+rVV10": -10.3, "PBEsol": -61.2, "LDA": -35.1, "HSE06": -85.6, "methods_agree_on_the_sign": "yes"}, "the α-PbO₂-type phase's energy over the rutile one's, in meV per formula unit": {"r²SCAN+rVV10": -10.7, "PBEsol": -3.5, "LDA": -14.6, "HSE06": 10.1, "methods_agree_on_the_sign": "no"}, "changes": {"from": "rutile TiO₂, stress-free", "the anatase phase's energy over the rutile one's, in meV per formula unit": {"r²SCAN+rVV10": -6.0, "PBEsol": 1.6, "LDA": -0.5, "HSE06": 5.7, "methods_agree_on_the_sign": "no"}, "the α-PbO₂-type phase's energy over the rutile one's, in meV per formula unit": {"r²SCAN+rVV10": 15.9, "PBEsol": 18.9, "LDA": 13.9, "HSE06": 16.3, "methods_agree_on_the_sign": "yes"}}, "each_phase_in_r²SCAN+rVV10": {"rutile": {"space_group": "P1", "a_b_c_A": [4.601, 4.606, 2.936], "volume_per_formula_unit_A3": 31.1, "mean_bond_A_and_coordination": {"Ti": [1.935, 5.5], "Be": [1.559, 3.0]}, "framework's_bonds": {"ideal": 69, "lost": 2, "new": 0}, "largest_shift_from_an_ideal_site_A": 0.88, "HSE06_gap_eV": 3.61}, "anatase": {"space_group": "Cm", "a_b_c_A": [3.77, 3.677, 9.728], "volume_per_formula_unit_A3": 33.7, "mean_bond_A_and_coordination": {"Ti": [1.923, 5.5], "Be": [1.661, 4.0]}, "framework's_bonds": {"ideal": 69, "lost": 2, "new": 0}, "largest_shift_from_an_ideal_site_A": 0.59, "HSE06_gap_eV": 4.17}, "α-PbO₂-type": {"space_group": "P1", "a_b_c_A": [4.53, 5.48, 4.896], "volume_per_formula_unit_A3": 30.38, "mean_bond_A_and_coordination": {"Ti": [1.929, 5.3], "Be": [1.563, 3.0]}, "framework's_bonds": {"ideal": 69, "lost": 2, "new": 0}, "largest_shift_from_an_ideal_site_A": 0.87, "HSE06_gap_eV": 4.3}}, "notes_on_the_results": {"doubts": ["The α-PbO₂-type cell ends in another form in r²SCAN+rVV10 than in the LDA, so their values are for different structures, in which some distances differ by about 0.5 Å or more, even at one volume."]}, "run_times": ["a search with the learned potential PET-MAD, 3 runs (35 atoms): 132 to 198 s each on 16 vCPUs (AMD EPYC, Intel Xeon).", "a search with the learned potential PET-MAD, 3 runs (35 atoms): 187 to 335 s each on 32 vCPUs (AMD EPYC, Intel Xeon).", "PBEsol relaxation in VASP, 16 runs (35 atoms): 254 to 1,209 s each on 32 vCPUs (AMD EPYC, Intel Xeon).", "PBEsol forces on displaced atoms in VASP, 19 runs (35 atoms): 944 to 2,683 s each on 32 vCPUs (AMD EPYC, Intel Xeon).", "r²SCAN+rVV10 relaxation in VASP, 5 runs (35 atoms): 1,081 to 1,535 s each on 32 vCPUs (AMD EPYC, Intel Xeon).", "PBEsol permittivity and Born charges by perturbation theory in VASP, 3 runs (35 atoms): 799 to 2,820 s each on 32 vCPUs (AMD EPYC).", "r²SCAN+rVV10 forces on displaced atoms in VASP, 17 runs (35 atoms): 542 to 1,378 s each on 32 vCPUs (AMD EPYC, Intel Xeon).", "LDA relaxation in VASP, 5 runs (35 atoms): 169 to 1,315 s each on 32 vCPUs (AMD EPYC, Intel Xeon).", "LDA forces on displaced atoms in VASP, 7 runs (35 atoms): 192 to 1,629 s each on 32 vCPUs (AMD EPYC).", "r²SCAN+rVV10 relaxation under constant forces in VASP, 4 runs (35 atoms): 801 to 1,316 s each on 32 vCPUs (AMD EPYC).", "r²SCAN+rVV10 levels on a fine mesh in VASP (35 atoms): 592 s on 32 vCPUs (AMD EPYC).", "PBEsol relaxation under constant forces in VASP, 2 runs (35 atoms): 684 to 854 s each on 32 vCPUs (AMD EPYC).", "PBEsol levels on a fine mesh in VASP, 4 runs (35 atoms): 217 to 455 s each on 32 vCPUs (AMD EPYC, Intel Xeon).", "LDA permittivity and Born charges by perturbation theory in VASP (35 atoms): 723 s on 32 vCPUs (AMD EPYC).", "LDA relaxation under constant forces in VASP, 2 runs (35 atoms): 437 to 450 s each on 32 vCPUs (AMD EPYC).", "LDA levels on a fine mesh in VASP (35 atoms): 390 s on 32 vCPUs (AMD EPYC).", "HSE06 single point in VASP, 3 runs (35 atoms): 807 to 1,866 s each on 32 vCPUs (AMD EPYC).", "dielectric-dependent hybrid single point in VASP (35 atoms): 1,370 s on 32 vCPUs (AMD EPYC)."]}